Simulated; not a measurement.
{"formula": "C20H20F6PS12", "space_group": "P1", "property": "Bader charges", "method": {"name": "r²SCAN+rVV10, with Bader's analysis of the density", "program": "our DFT code", "known_error": "In our tests on over 100 crystals, our DFT code's and VASP's mean charges of an element differed by 0.01 e in the median, and by about 0.3 e at most, in perchlorates, where our DFT code's match a calculation with all the electrons."}, "notes": ["Sites are numbered by element in the order of the structure's list, and are given only where an element's atoms differ by 0.05 e or more.", "A Bader charge is not an oxidation state: in a salt it's usually smaller, and in an alloy it also counts how the atoms share the space.", "Our own script averages the atoms' charges, and gives any maximum of the density on a bond between two like atoms of a non-metal or metalloid to those atoms.", "Electrons between the atoms, as in an electride, count as an atom's unless the density has a maximum there."], "values": {"mean_charges_e": {"C": -0.18, "H": 0.07, "P": 3.99, "S": 0.26, "F": -0.83}, "charges_of_unlike_sites_e": {"C1": -0.05, "C2": 0.03, "C3": -0.3, "C4": -0.31, "C5": -0.19, "C6": -0.3, "C7": -0.01, "C8": -0.19, "C9": -0.31, "C10": -0.19, "C11": -0.21, "C12": -0.32, "C13": -0.31, "C14": 0.03, "C15": -0.05, "C16": -0.31, "C17": -0.02, "C18": -0.09, "C19": -0.09, "C20": -0.31, "H1": 0.09, "H2": 0.17, "H3": 0.18, "H4": 0.02, "H5": 0.04, "H6": 0.0, "H7": 0.01, "H8": 0.04, "H9": 0.17, "H10": 0.16, "H11": 0.02, "H12": 0.09, "H13": 0.09, "H14": 0.05, "H15": 0.07, "H16": 0.01, "H17": 0.03, "H18": 0.09, "H19": 0.04, "H20": 0.01, "S1": 0.3, "S2": 0.3, "S3": 0.16, "S4": 0.3, "S5": 0.31, "S6": 0.19, "S7": 0.29, "S8": 0.29, "S9": 0.29, "S10": 0.21, "S11": 0.2, "S12": 0.29}, "mean_basin_volumes_Å3": {"C": 9.9, "H": 6.2, "P": 2.1, "S": 24.0, "F": 14.4}}, "structure": {"cell": {"a": 6.586, "b": 8.54, "c": 13.896, "alpha": 104.3, "beta": 92.86, "gamma": 109.76}, "sites": [["C", "1a", 0, 0, 0], ["C", "1a", 0.0039, 0.9, 0.077], ["C", "1a", 0.1096, 0.0278, 0.8119], ["C", "1a", 0.1411, 0.1181, 0.647], ["C", "1a", 0.1979, 0.4885, 0.0264], ["C", "1a", 0.2046, 0.152, 0.5597], ["C", "1a", 0.229, 0.9414, 0.132], ["C", "1a", 0.2201, 0.2142, 0.3882], ["C", "1a", 0.3621, 0.5049, 0.8648], ["C", "1a", 0.3797, 0.4535, 0.0386], ["C", "1a", 0.3991, 0.1781, 0.406], ["C", "1a", 0.4133, 0.5378, 0.7758], ["C", "1a", 0.4303, 0.6395, 0.6152], ["C", "1a", 0.4636, 0.73, 0.3409], ["C", "1a", 0.5693, 0.7514, 0.4465], ["C", "1a", 0.6219, 0.6169, 0.6328], ["C", "1a", 0.6306, 0.801, 0.2756], ["C", "1a", 0.6982, 0.6339, 0.4445], ["C", "1a", 0.7673, 0.9435, 0.9496], ["C", "1a", 0.929, 0.0658, 0.7943], ["H", "1a", 0.0643, 0.1391, 0.0366], ["H", "1a", 0.0889, 0.4953, 0.0815], ["H", "1a", 0.1737, 0.2455, 0.3216], ["H", "1a", 0.2164, 0.8775, 0.1917], ["H", "1a", 0.3109, 0.0805, 0.1655], ["H", "1a", 0.3337, 0.8969, 0.0821], ["H", "1a", 0.3476, 0.7974, 0.3478], ["H", "1a", 0.3672, 0.5927, 0.306], ["H", "1a", 0.4388, 0.4268, 0.1046], ["H", "1a", 0.5179, 0.175, 0.3551], ["H", "1a", 0.5479, 0.7949, 0.204], ["H", "1a", 0.5954, 0.4986, 0.4113], ["H", "1a", 0.6655, 0.9659, 0.0074], ["H", "1a", 0.6746, 0.8865, 0.4813], ["H", "1a", 0.7051, 0.8064, 0.9085], ["H", "1a", 0.7316, 0.9365, 0.3114], ["H", "1a", 0.7371, 0.7269, 0.2594], ["H", "1a", 0.8296, 0.6666, 0.3997], ["H", "1a", 0.8996, 0.9339, 0.131], ["H", "1a", 0.9259, 0.7608, 0.0399], ["P", "1a", 0.8233, 0.34, 0.2155], ["S", "1a", 0.0548, 0.2176, 0.4811], ["S", "1a", 0.1295, 0.5216, 0.9135], ["S", "1a", 0.1835, 0.9566, 0.9103], ["S", "1a", 0.2442, 0.5896, 0.6987], ["S", "1a", 0.2927, 0.0538, 0.7246], ["S", "1a", 0.3401, 0.7037, 0.5175], ["S", "1a", 0.4462, 0.1381, 0.5193], ["S", "1a", 0.5273, 0.4445, 0.9391], ["S", "1a", 0.6531, 0.5308, 0.7316], ["S", "1a", 0.7242, 0.0676, 0.8679], ["S", "1a", 0.8385, 0.6565, 0.5652], ["S", "1a", 0.9032, 0.1364, 0.6883], ["F", "1a", 0.0537, 0.3163, 0.1959], ["F", "1a", 0.5939, 0.3647, 0.2351], ["F", "1a", 0.7137, 0.1364, 0.207], ["F", "1a", 0.7537, 0.299, 0.0961], ["F", "1a", 0.8919, 0.3804, 0.335], ["F", "1a", 0.9357, 0.5441, 0.224]], "relaxed_in": "r²SCAN+rVV10", "starting_structure": "a measured one from the Crystallography Open Database"}, "ground_state": {"method": "r²SCAN+rVV10", "program": "our DFT code", "energy_above_hull_meV_per_atom": 146, "magnetic_order": "none"}, "notes_on_the_results": {"notes": ["The remaining notes are on the crystal's structure and ground state.", "The ground state's Fermi level lies about 0.7 eV above a gap of about 0.4 eV, with 3 electrons between them for every 59 atoms, and about 0.1 eV below a gap of about 1.5 eV, with 1 hole between them for every 59 atoms."]}, "run_times": {"this_property": ["Our DFT code, r²SCAN+rVV10 single point with Bader charges (59 atoms, 144 k-points): 4.8 min on 16 vCPUs (Intel Xeon)."]}}